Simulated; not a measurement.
{"formula": "MgSn(SO4)2", "space_group": "C2/m", "property": "Bader charges", "method": {"name": "r²SCAN, with Bader's analysis of the density", "program": "our DFT code", "known_error": "In our tests on over 100 crystals, our DFT code's and VASP's mean charges of an element differed by 0.01 e in the median, and by about 0.3 e at most, in perchlorates, where our DFT code's match a calculation with all the electrons."}, "notes": ["A Bader charge is not an oxidation state: in a salt it's usually smaller, and in an alloy it also counts how the atoms share the space.", "Our own script averages the atoms' charges, and gives any maximum of the density on a bond between two like atoms of a non-metal or metalloid to those atoms.", "The values leave out spin–orbit coupling.", "The remaining notes are on the crystal's structure and ground state.", "The gap in r²SCAN is typically 20 to 30% too narrow, by our tests."], "structure": {"cell": {"a": 8.174, "b": 5.226, "c": 7.344, "beta": 92.96}, "sites": [["Mg", "2a", 0, 0, 0], ["Sn", "2c", 0, 0, 0.5], ["S", "4i", 0.3643, 0, 0.223], ["O", "4i", 0.2382, 0, 0.0764], ["O", "4i", 0.2991, 0, 0.4071], ["O", "8j", 0.0307, 0.2678, 0.7925]], "relaxed_in": "r²SCAN", "starting_structure": "a calculated one from the Alexandria database"}, "values": {"mean_charges_e": {"Mg": 1.79, "Sn": 1.63, "S": 4.1, "O": -1.45}, "mean_basin_volumes_Å3": {"Mg": 4.6, "Sn": 20.2, "S": 3.5, "O": 15.4}}, "ground_state": {"method": "r²SCAN", "program": "our DFT code", "energy_above_hull_meV_per_atom": 51, "magnetic_order": "none"}, "run_times": {"this_property": ["Our DFT code, r²SCAN single point with Bader charges (12 atoms, 256 k-points): 32 s on 4 vCPUs (AMD EPYC)."]}}